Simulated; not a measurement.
{"formula": "CsK2PuO5", "space_group": "Immm", "property": "band gap", "method": {"name": "HSE06, without phonons or spin–orbit coupling", "program": "dft", "known_error": "We have no test on such magnets, and in our tests on four magnetic dioxides of actinides HSE06 missed the measured gap by 0.3 eV on average."}, "notes": ["Whether the gap is direct is judged in the zone of the magnetic cell, which is twice as large as the crystal's primitive cell and folds its bands.", "Spin–orbit coupling, which is left out, splits a partly filled f shell, and may change this gap markedly.", "The remaining notes are on the crystal's structure and ground state.", "A partly filled 5f shell has several states in r²SCAN, and a calculation can end in one that is up to 0.1 eV per atom above the lowest, with another gap and another ranking of the magnetic orders.", "r²SCAN puts the filled 5f levels of plutonium too high and the empty ones too low, so the real gap may be much wider than r²SCAN's, as it was by 1.5 to 2 eV in our tests of three dioxides.", "r²SCAN can choose the wrong magnetic order, or give one to a crystal that really has none."], "caution": "The crystal's structure or ground state is in some doubt; see the notes after the results.", "values": {"band_gap_eV": 3.17, "gap_type": "direct", "least_direct_gap_eV": 3.17, "band_gap_with_spin_orbit_eV": null}, "structure": {"cell": {"a": 4.356, "b": 6.54, "c": 12.012}, "sites": [["Cs", "2a", 0, 0, 0], ["K", "4j", 0.5, 0, 0.2737], ["Pu", "2c", 0.5, 0.5, 0], ["O", "2d", 0.5, 0, 0.5], ["O", "8l", 0, 0.2057, 0.3849]], "relaxed_in": "r²SCAN", "starting_structure": "a calculated one from the Alexandria database"}, "ground_state": {"method": "r²SCAN", "program": "dft", "energy_above_hull_meV_per_atom": 0, "band_gap_eV": 1.93, "band_gap_with_spin_orbit_eV": 1.39, "magnetic_order": "antiferromagnetic"}, "notes_on_the_results": {"notes": ["HSE06 with spin–orbit coupling isn't set up here for magnets. The change that the coupling makes in r²SCAN would leave a gap of 2.63 eV, but what it does to this partly filled shell there needn't hold in HSE06.", "The remaining notes are on the crystal's structure and ground state.", "The ground state's moments on plutonium are the spins alone, without the orbital moments that spin–orbit coupling brings. The real moments on plutonium, and their order, may be quite different, or they may vanish."]}, "run_times": {"this_property": ["HSE06 single point with band energies, 2 runs (18 atoms, 30 k-points, bands at 6 k-points, spin-polarised): 6.5 to 8.2 min each on 16 vCPUs (AMD EPYC).", "PBEsol+U single point, 2 runs (18 atoms, 12 k-points, spin-polarised): 9 to 10 s each on 4 vCPUs (AMD EPYC).", "PBEsol+U search for the lowest filling of the orbitals (18 atoms, 12 k-points, spin-polarised, light settings): 7 s on 4 vCPUs (AMD EPYC).", "Together these used 3.9 vCPU-hours."]}}